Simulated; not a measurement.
{"formula": "ZnSeO4", "space_group": "Pnma", "property": "orbital make-up of the electronic states", "method": {"name": "r²SCAN, with Löwdin's projections of the states", "program": "our DFT code", "known_error": "In our tests on 61 crystals, our DFT code and VASP agreed within 0.05 eV on a centre and 1 point on a share nine times in ten, but another choice of orbitals often changes a share by 10 to 60% of itself, and typically moves a centre by 0.1 eV, or by 0.3 for an early metal's d and 0.7 for a metal's p."}, "notes": ["Our DFT code projects the states on free atoms' orbitals, made orthogonal by Löwdin's method, and our own script averages over energy, so counts and shares are approximate.", "A shell's centre is the mean energy of the middle 80% of its filled states, over all its element's atoms, and its marks are the means around their 10% and 90% points. Its count includes its share of the bonds, so a formally empty shell has one too.", "What a shell has below the lowest energy that is counted, as in the 2s bands of N, O and F, is left out, so its count can be short.", "In our tests against measurement (in arXiv:1505.05245 and arXiv:2007.11150), r²SCAN put the d states of Zn and Cd 1.6 to 3.2 eV too high.", "Energies are from the valence-band top, and states are counted down to −12 eV, or −17 for Zn 3d. A shell may have gaps between its marks, so its centre is a mean and needn't be a level. Weight in a distant band can pull a mark far out, and the centre too.", "The shares of the highest filled and the lowest empty state are means over any states that are degenerate with them. Those within 0.3 eV can differ, since a flatter band nearby can outweigh that state.", "These states are calculated without spin–orbit coupling, which would split Se 4p.", "The remaining notes are on the crystal's structure and ground state.", "The gap in r²SCAN is typically 20 to 30% too narrow, by our tests."], "caution": "Some of these results are doubtful; see the notes after them.", "structure": {"cell": {"a": 9.038, "b": 6.732, "c": 4.917}, "sites": [["Zn", "4a", 0, 0, 0], ["Se", "4c", 0.1803, 0.25, 0.4703], ["O", "4c", 0.1233, 0.25, 0.7899], ["O", "4c", 0.3646, 0.25, 0.4358], ["O", "8d", 0.1246, 0.045, 0.3241]], "relaxed_in": "r²SCAN", "starting_structure": "a calculated one from the Materials Project"}, "values": {"filled_shells": {"Zn 3d": {"electrons_per_atom": 9.9, "centre_eV": -4.0, "lower_mark_eV": -5.2, "upper_mark_eV": -2.1}, "Se 4p": {"electrons_per_atom": 1.4, "centre_eV": -5.7, "lower_mark_eV": -6.9, "upper_mark_eV": -2.8}, "O 2p": {"electrons_per_atom": 5.0, "centre_eV": -2.67, "lower_mark_eV": -6.7, "upper_mark_eV": -0.6}}, "shares_within_0.3_eV_of_the_valence_band_top_percent": {"O 2p": 82, "Zn 3d": 16, "the rest": 2}, "shares_within_0.3_eV_of_the_conduction_band_bottom_percent": {"O 2p": 25, "Se 4p": 1, "the rest": 73}, "shares_of_the_highest_filled_state_percent": {"O 2p": 77, "Zn 3d": 22, "the rest": 1}, "shares_of_the_lowest_empty_state_percent": {"O 2p": 22, "Se 4p": 1, "the rest": 76}}, "ground_state": {"method": "r²SCAN", "program": "our DFT code", "energy_above_hull_meV_per_atom": 0, "magnetic_order": "none"}, "notes_on_the_results": {"notes": ["The rest of the states lies in shells that aren't named, such as most elements' outer s, or in no orbital, as between the atoms. At the conduction-band bottom it is so large that the named shells are a poor description. Most metals' empty p shells aren't projected on, so their neighbours' counts and shares take in part of that weight."]}, "run_times": {"this_property": ["Our DFT code, r²SCAN single point with density of states (24 atoms, 60 k-points, 594-point k-mesh for the density of states): 29 s on 16 vCPUs (AMD EPYC)."]}}